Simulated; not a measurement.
{"formula": "MgFe(SeO4)2", "space_group": "I-4m2", "property": "band gap", "method": {"name": "HSE06, without phonons or spin–orbit coupling", "program": "dft", "known_error": "In our tests on 44 magnetic insulators of 3d metals, HSE06 missed the measured gap, mostly an edge of absorption, by 0.7 eV on average, and was usually too wide."}, "notes": ["Whether the gap is direct is judged in the zone of the magnetic cell, which is twice as large as the crystal's primitive cell and folds its bands.", "Excitations within a partly filled d shell can absorb light far below this gap.", "The remaining notes are on the crystal's structure and ground state.", "r²SCAN+U can choose the wrong magnetic order, or give one to a crystal that really has none."], "structure": {"cell": {"a": 6.816, "c": 6.03}, "sites": [["Mg", "2a", 0, 0, 0], ["Fe", "2c", 0, 0.5, 0.25], ["Se", "2b", 0, 0, 0.5], ["Se", "2d", 0, 0.5, 0.75], ["O", "8i", 0.1837, 0, 0.677], ["O", "8i", 0.3149, 0, 0.0749]], "relaxed_in": "r²SCAN+U (U = 2.5 eV on Fe)", "starting_structure": "a calculated one from the Alexandria database"}, "values": {"band_gap_eV": 2.51, "gap_type": "indirect", "least_direct_gap_eV": 2.61, "sizes_of_the_largest_moments_within_atomic_spheres_μB": {"Fe": 3.57}}, "ground_state": {"method": "r²SCAN+U", "program": "dft", "energy_above_hull_meV_per_atom": 132, "band_gap_eV": 1.81, "magnetic_order": "antiferromagnetic"}, "run_times": {"this_property": ["HSE06 single point with band energies (24 atoms, 32 k-points, bands at 1 k-point, spin-polarised): 75 s on 16 vCPUs (AMD EPYC)."]}}